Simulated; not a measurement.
{"formula": "MgNi2O4", "space_group": "Cm", "property": "orbital make-up of the electronic states", "method": {"name": "r²SCAN+U (U = 2.4 eV on Ni), with Löwdin's projections of the states", "program": "our DFT code", "known_error": "In our tests on eleven compounds of Cr to Ni, VASP's U, which acts on other orbitals than our DFT code's, gave the d states 1 to 9 points more of the valence edge, in one made the lowest empty state another band's, and moved the d states' centre up by up to 0.4 eV and the anion's p down by up to 0.6 in the five where those were compared, while another choice of orbitals often changes a share by 10 to 60% of itself."}, "notes": ["Our DFT code projects the states on free atoms' orbitals, made orthogonal by Löwdin's method, and our own script averages over energy, so counts and shares are approximate.", "A shell's centre is the mean energy of the middle 80% of its filled states, over all its element's atoms, and its marks are the means around their 10% and 90% points. Its count includes its share of the bonds, so a formally empty shell has one too.", "What a shell has below the lowest energy that is counted, as in the 2s bands of N, O and F, is left out, so its count can be short.", "Energies are from the valence-band top, and states are counted down to −12 eV. A shell may have gaps between its marks, so its centre is a mean and needn't be a level. Weight in a distant band can pull a mark far out, and the centre too.", "The U lowers the filled states of the shell that it acts on and raises the empty ones, so these figures depend on its size.", "The shares of the highest filled and the lowest empty state are means over any states that are degenerate with them. Those within 0.3 eV can differ, since a flatter band nearby can outweigh that state.", "The rest of the states lies in shells that aren't named, such as most elements' outer s, or in no orbital, as between the atoms. Most metals' empty p shells aren't projected on, so their neighbours' counts and shares take in part of that weight.", "The remaining notes are on the crystal's structure and ground state.", "In our tests on oxides of divalent Mn or Ni, the gap in r²SCAN with a U was mostly too narrow, by up to 1.8 eV.", "r²SCAN+U can choose the wrong magnetic order, or give one to a crystal that really has none.", "With a U, an order of the d orbitals can distort a crystal far more than it really does."], "caution": "The crystal's structure or ground state is in some doubt; see the notes after the results.", "values": {"filled_shells": {"Ni 3d": {"electrons_per_atom": 8.0, "centre_eV": -3.96, "lower_mark_eV": -6.2, "upper_mark_eV": -1.8}, "O 2p": {"electrons_per_atom": 5.1, "centre_eV": -3.69, "lower_mark_eV": -6.3, "upper_mark_eV": -1.4}}, "shares_within_0.3_eV_of_the_valence_band_top_percent": {"O 2p": 66, "Ni 3d": 32, "the rest": 2}, "shares_within_0.3_eV_of_the_conduction_band_bottom_percent": {"Ni 3d": 50, "O 2p": 40, "the rest": 10}, "shares_of_the_highest_filled_state_percent": {"O 2p": 65, "Ni 3d": 33, "the rest": 2}, "shares_of_the_lowest_empty_state_percent": {"Ni 3d": 52, "O 2p": 36, "the rest": 12}}, "structure": {"cell": {"a": 10.057, "b": 5.781, "c": 5.823, "beta": 125.26}, "sites": [["Mg", "2a", 0, 0, 0], ["Mg", "2a", 0.3778, 0, 0.1528], ["Ni", "2a", 0.0017, 0, 0.4996], ["Ni", "2a", 0.6225, 0, 0.8559], ["Ni", "4b", 0.2493, 0.249, 0.5002], ["O", "2a", 0.2309, 0, 0.7374], ["O", "2a", 0.2434, 0, 0.2898], ["O", "2a", 0.7547, 0, 0.7121], ["O", "2a", 0.7732, 0, 0.2621], ["O", "4b", 0.0182, 0.226, 0.2845], ["O", "4b", 0.4826, 0.2719, 0.7119]], "relaxed_in": "r²SCAN+U (U = 2.4 eV on Ni)", "starting_structure": "a calculated one from the Alexandria database"}, "ground_state": {"method": "r²SCAN+U", "program": "our DFT code", "energy_above_hull_meV_per_atom": 54, "magnetic_order": "ferrimagnetic"}, "notes_on_the_results": {"notes": ["The remaining notes are on the crystal's structure and ground state.", "The crystal's relaxation began in space group R3m with 14 atoms in the primitive cell, and didn't keep that symmetry.", "Another structure of this formula, one from our own calculations in space group Imma, lies 50 meV per atom below the crystal.", "The electrons with a U may settle in several states, and this is the lowest that a search found in this cell."]}, "run_times": {"this_property": ["Our DFT code, r²SCAN+U single point with density of states (14 atoms, 6×6×6 k-mesh, 12×12×12 k-mesh for the density of states, spin-polarised): 2.3 min on 16 vCPUs (AMD EPYC)."]}}